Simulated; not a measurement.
{"formula": "ZrOTe", "space_group": "P4/nmm", "property": "point defect", "of": {"defect": "Nb on Zr's site"}, "method": {"name": "r²SCAN+rVV10 supercell at one k-point, searched from several starting structures in PBEsol, relaxed in VASP, given its energies by single points in our DFT code, corrected for its size, and set against HSE06's band edges", "program": "VASP 6.6.1 for the supercells' structures, with our DFT code for their energies, our DFT code for the band edges and the permittivity, and pydefect 0.10.1 for the correction", "known_error": "Twenty donors' levels were 0.15 eV from measured ones on average, but the seven deeper than 0.1 eV were 0.4 off and the worst 1.4; formation energies were 0.5 eV off for Schottky and Frenkel pairs, nearly all in halides, and a like calculation of neutral oxygen vacancies was 0.8 eV off. All those tests but the oxygen vacancies' had VASP's energies for the supercells, and not our DFT code's. The cells weren't relaxed again in our DFT code, which would usually change the energies only slightly. A capture's relaxation and emission peak are more sensitive to that."}, "notes": ["Charges from +1 to −1 were calculated, in a supercell of 48 atoms whose images lie 10.3 Å apart. There, at one mean-value k-point, away from Γ, VASP relaxed eight defect structures with PBEsol, and then, with r²SCAN+rVV10, the best at each charge that the defect held. A relaxation stops, often at its first step in the second functional, once it is predicted to gain under 4 meV more in the first or 8 meV in the second, and that gain is counted. One that runs out of steps may have up to 50 meV left. The size correction (after Kumagai and Oba) uses a static permittivity of 11 to 24 by axis.", "Where Nb has a partly filled d or f shell, its levels are less sure, since r²SCAN misplaces such a shell.", "O₂ is taken as no richer than at 1000 K and 1 bar, and all else is at 0 K.", "The remaining notes are on the crystal's structure and ground state.", "With spin–orbit coupling a gap in r²SCAN+rVV10 is usually too narrow, so it needn't be nearer the real one than the gap without."], "caution": "Some of these results are doubtful; see the notes after them.", "structure": {"origin_choice": 2, "cell": {"a": 3.646, "c": 8.987}, "sites": [["Zr", "2c", 0.25, 0.25, 0.1334], ["O", "2a", 0.75, 0.25, 0], ["Te", "2c", 0.25, 0.25, 0.6818]], "relaxed_in": "r²SCAN+rVV10", "starting_structure": "a calculated one from the Alexandria database"}, "values": {"host_band_gap_eV": 1.29, "stable_charges": [1, 0], "transition_levels": [{"charges": "+1/0", "above_valence_band_eV": 0.18, "below_conduction_band_eV": 1.11}], "formation_energy_with_fermi_level_at_valence_band_top_eV": {"+1": 0.86, "0": 1.04}, "formation_energy_with_fermi_level_in_mid_gap_eV": 1.04, "growth_for_these_energies": {"favours_the_defect": "most", "chemical_potentials_from_elements_at_0_K_eV": {"Nb": -0.65, "Zr": -2.18}, "in_equilibrium_with": ["the phases into which the crystal would decompose, in its place", "solid ZrTe₂ from the Materials Project", "solid NbTe₂ from the Materials Project"]}, "unpaired_electrons": {"+1": 0, "0": 1}, "capture_of_a_carrier": {"charge_before": 1, "captures": "electron", "zero_phonon_line_eV": 1.11, "relaxation_energy_eV": 0.2, "mean_phonon_energy_meV": 47, "huang_rhys_factor": null, "classical_barrier_to_nonradiative_capture_eV": null, "emission_peak_if_radiative_eV": 0.91, "emission_width_at_300_K_eV": 0.27}}, "ground_state": {"method": "r²SCAN+rVV10", "program": "our DFT code", "energy_above_hull_meV_per_atom": 21, "magnetic_order": "none"}, "notes_on_the_results": {"notes": ["Aligned by the mean electrostatic potential, HSE06's valence-band top lies 0.21 eV below r²SCAN+rVV10's, and its conduction-band bottom 0.25 eV above r²SCAN+rVV10's, whose gap is 0.84 eV with the supercell's settings. These values leave out spin–orbit coupling, which narrows the ground state's gap by 0.23 eV. Unless it is said below, a deep level stays put while those edges move, so its depth changes by that edge's shift.", "The formation energies and levels are from single points in our DFT code with r²SCAN+rVV10, at the same k-point, on the structures that VASP relaxed: the perfect cell's and the defect's at charges of +1, 0 and −1. The elements' energies are our DFT code's too, as the chemical potentials are. The structures, the spins, the orbitals that decide which states count and the relaxation that follows a capture are VASP's. So are r²SCAN's own gap and band edges above.", "No negative state was found to be stable in the gap (though the crossing (0/−1) lies only 0.08 eV inside the conduction band).", "At a charge of +1, it has 4 O at 2.18 Å and 4 Te at 2.94 Å, where Zr had 4 O at 2.18 Å and 4 Te at 3.07 Å. At a charge of 0, with one unpaired electron and 84% of the atoms' spin on one Nb, it has 4 O at 2.21 Å and 4 Te at 2.98 Å, where Zr had 4 O at 2.18 Å and 4 Te at 3.07 Å.", "These energies put the crystal 21 meV per atom above its competing phases of other formulas, which is within the functional's error, so it is taken as level with them, which narrows the chemical potentials' range or fixes them.", "At a charge of +1 the defect can capture an electron from the conduction-band bottom, which frees 1.11 eV. The atoms then move, by 1.6 amu^½ Å in mass-weighted distance, and give 0.20 eV to phonons, so the emission peaks at 0.91 eV. Of that relaxation, 0.09 eV is the correction for the cell's size, mostly for the ions' polarisation beyond it. The motion and its forces are only those within the cell. By the forces that set off that motion, the phonons' mean energy is 47 meV. That makes the band 0.23 eV wide at half its height in the cold, and 0.27 eV at 300 K. The classical barrier to capture and the Huang–Rhys factor are too sensitive to the small forces that were left on the initial structure to be given. Any error in HSE06's gap passes into these energies. Stiff modes rule the phonons' mean energy, so a Huang–Rhys factor made from it would be a lower bound. This isn't the light of a transition within Nb's own d or f shells, which wasn't calculated. In our tests in GaN, this method's emission peaks were 0.15 to 0.9 eV too low.", "These numbers aren't settled, and are only for information. With the Fermi level at the valence-band top, the formation energy came out at 2.41 eV at a charge of −1.", "The level (+1/0) lies inside r²SCAN's own valence band, and would leave the gap if it moved with that edge to HSE06's. Only the nearest neighbours are listed, so longer bonds may be left out.", "The remaining notes are on the crystal's structure and ground state.", "At its size, the gap in r²SCAN+rVV10 is typically 20 to 40% too narrow, by our tests, and can be under half the real one."]}, "run_times": {"this_property": ["Our DFT code, r²SCAN single point, 2 runs (6 atoms): 6 s (100 k-points) and 6 s (294 k-points) on 4 vCPUs (AMD EPYC).", "Our DFT code, r²SCAN single point with band energies, 2 runs (6 atoms, 196 k-points): 7 s (bands at 17 k-points) and 11 s (bands at 123 k-points) on 4 vCPUs (AMD EPYC).", "Our DFT code, HSE06 single point with band energies (6 atoms, 128 k-points, bands at 2 k-points): 37 s on 16 vCPUs (Intel Xeon).", "Our DFT code, r²SCAN single point with band energies (6 atoms, 144 k-points, bands at 4 k-points): 7 s on 4 vCPUs (Intel Xeon).", "Our DFT code, r²SCAN DFPT Γ-point phonons, permittivity and Born charges with their ground state (6 atoms, 196 k-points, 1,176-point k-mesh for the density and further k-points of its own for the field's response): 56 s on 16 vCPUs (Intel Xeon).", "pydefect, finite-size charge corrections, 9 runs: 2 s each on 4 vCPUs, summing to 18 s.", "Our DFT code, r²SCAN+rVV10 single point, 4 runs (48 atoms, 1 k-point): from 22 s (charged cell) to 1.7 min (spin-polarised) on 4 vCPUs (Intel Xeon), summing to 3.8 min.", "Our DFT code, r²SCAN+rVV10 single point with band energies (6 atoms, 144 k-points, bands at 4 k-points): 14 s on 4 vCPUs (Intel Xeon).", "Its runs, timed or not, include those on the perfect crystal, and any on an element, but not those behind its hull of competing phases."]}}